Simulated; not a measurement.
{"title": "HBr splitting its H–Br bond, from starts over Zr and O, on fluorinated monoclinic ZrO₂(-111), with 18.0 F per nm²", "sort": "an etchant's dissociation", "process": "chemical etching, by neutral molecules or atoms in a vacuum, with no ions, light or solvent", "equation": "the surface + HBr(g) → Br (on 1 Zr) + H (on 1 O), with the surface's Zr104–F129 and Zr108–F131 formed, and O90–Zr108 and Zr106–F124 parted", "notation": "A star marks an atom that is bound to the rest of the solid, a dot a dangling bond, and (g) one molecule or atom in the gas.", "surface": "fluorinated monoclinic ZrO₂(-111), with 18.0 F per nm².", "molecules": ["HBr, hydrogen bromide"], "series": [{"series": "A molecule parts over two of the surface's atoms (the proton's relay: none; the surface: fluorinated monoclinic ZrO₂(-111), with 18.0 F per nm²; the atoms to which its halves are drawn: Zr and O)", "what_changes": "the etchant", "here": "HBr"}, {"series": "A molecule parts over two of the surface's atoms (the etchant: HBr; the proton's relay: none; the atoms to which its halves are drawn: a cation and O)", "what_changes": "the surface and its site", "here": "fluorinated monoclinic ZrO₂(-111), with 18.0 F per nm²; Zr and O"}], "method": {"slab": "The slab was cut from the bulk crystal, with 3 trilayers, of which the lowest is held. Some of the top layer's O were each exchanged for two F, at places that were sought with the learned potential PET-MAD and ranked in r²SCAN+rVV10. That layer is an oxyfluoride, with about a quarter of the F below the surface. Its back has the same ending, which is held too. For this record DFT relaxed all but the 48 held atoms of the slab's 132 (Zr₃₆O₄₈F₄₈), in a periodic cell of 11.97 by 12.18 Å at 114° (1.33 nm²) that is 27.5 Å high. The cell's sides and the held atoms' places were set beforehand, with our DFT code, another plane-wave PAW code.", "dft": "Plane-wave PAW DFT in VASP 6.6.1, with a cutoff of 500 eV, the Γ point alone, Gaussian smearing of 0.01 eV and a dipole correction. Each gas is one molecule in a box, at the same cutoff. The PAW datasets are VASP's Br_GW, F_GW_new, H_GW, O_GW_new and Zr_sv_GW, whose projectors are applied in real space on slabs. Structures were converged on r²SCAN+rVV10's own forces, to 0.03 eV/Å unless a doubt says otherwise, by our optimiser, in which a learned potential only chooses the next point. Each energy is then a single point from a fresh start, with its total moment held at a whole number. Where a closed shell on a slab had orbitals that polarise easily, or a narrow gap, a start with opposed moments was tried too, and a triplet if that won, if the gap was narrow or, in r²SCAN+rVV10, if one atom had filled and empty levels close together. A molecule with a small gap was tried at other total moments. Other methods began from r²SCAN+rVV10's moments, and on a slab kept an open shell's total. The lowest state is given, and that search can miss a lower one. The values in HSE06-D3(BJ), rev-vdW-DF2 and RPBE are such single points on r²SCAN+rVV10's structures, and not those methods' own minima or saddles. RPBE has no dispersion term, so can put a state that dispersion binds, as it does a large adsorbed molecule, far too high. Short launches in RPBE start each run, seed its spins, and print the charges of r²SCAN+rVV10's orbitals, which they then hold still. Their energies and forces, of which VASP can warn, aren't used. HSE06's exact exchange is on VASP's coarser grid (PRECFOCK = Fast), which by an estimate puts about 1% of such cases off by 0.02 to 0.05 eV, or over 10% of a small value.", "search": "Paths were searched with the potential PET-MAD (PET-MAD-S 1.6, learned from r²SCAN without spin), with D3(BJ) added. From 1 choice of reacting atoms it relaxed 95 poses with the bonds half made, tried to climb from 1 of them to saddles, and drove the bonds from 10 other starts, and found 6 paths, repeats included. 2 of the lowest paths were then tried in DFT. The record gives one that runs downhill from the gas if there is one, and otherwise the lowest, preferring those without side reactions. Each saddle has a negative curvature in DFT, and was followed down on both sides. A lower path, or another reaction altogether, may exist. Any barrier between the gas and the path's start wasn't searched for in DFT. Beside those counts, a second search from 21 new starts, with another learned potential, offered DFT one further path. DFT's first path pulls Zr112 from its site, and has its top at +1.16 eV and its products at +0.88 eV, from the reactants apart in r²SCAN+rVV10. So the potential's search was repeated with Zr112 held, and DFT tried its best paths with that atom free, and the record gives the best of those.", "zero_point_terms": "They are harmonic, from the vibrations of 6 atoms at and around the reacting bonds, with all the others held. DFT's are from central differences of 0.03 Å, which soften the turning of an X–H, so that a free H₂'s or HF's reads up to about 200i cm⁻¹. "}, "known_errors": ["This sort of step hasn't been checked against measurements. Where 17 saddles from the same search were set against experiments, mostly for small molecules on silicon and metals, r²SCAN+rVV10's energy from the gas was off by 0.38 eV on average (70% of their mean size), and too low in 16. These checks, and any counts of repeated searches, are from calculations in our DFT code, another code. The quickest 26 of 28 steps that were searched afresh in both codes had the same sort of outcome, though in one a search found only a part of the path. Their r²SCAN+rVV10 barriers and other energies differed by a mean 0.018 eV (under 2%), and by at most 0.05 eV but for two reaction energies (0.13 and 0.28 eV), whose searches probably found different products. The other 2 weren't compared.", "In a random 44 steps with a whole barrier, a harder search from another seed moved that by a mean 0.04 eV (3%), and lowered no highest saddle by over 0.05 eV, but in two it found only a barrier 0.3 or 0.5 eV (5 or 48%) higher. Of eight with a partial or stray path, it lowered one by 1.05 eV (75% of those barriers' mean). Of 11 with no barrier, it gave a saddle in one. ", "Energies are electronic ones, extrapolated to no smearing, with no zero-point, thermal or entropy terms and no spin–orbit coupling. They hold for this slab and coverage, and the slab's size wasn't varied for this case."], "doubts": ["Some of these results are doubtful; see the notes after them."], "reacting_bonds": {"mechanism_searched": "The molecule's Br is drawn towards Zr, but may end elsewhere. Its H is drawn towards O, but may end elsewhere.", "site_and_mechanism": "over two bonded atoms", "bonds_to_break": ["Br133–H134"], "pairs_that_the_search_drew_together": ["Zr112–Br133", "O109–H134"]}, "outcome": "One saddle was found on the path.", "values": [{"quantity": "barrier, for a later part of the step", "definition": "The energy of the saddle less that of the adsorbed complex. The path itself starts 0.27 eV above the latter, and no barrier between those two was calculated.", "eV": {"r²SCAN+rVV10": 0.91, "HSE06-D3(BJ)": 1.04, "rev-vdW-DF2": 0.94, "RPBE": 1.14}, "agreement": "The slab's 3 methods with dispersion span 0.13 eV, or 14% of r²SCAN+rVV10's value.", "zero_point_term_to_add_eV": {"r²SCAN+rVV10": -0.04}}, {"quantity": "saddle's energy from the gas, for a later part of the step", "definition": "The energy of the saddle less that of the reactants apart. It's negative where the saddle lies below the gas's level.", "eV": {"r²SCAN+rVV10": 0.55, "HSE06-D3(BJ)": 0.63, "rev-vdW-DF2": 0.65, "RPBE": 1.39}, "agreement": "The slab's 3 methods with dispersion agree on the sign, and span 0.10 eV, or 18% of r²SCAN+rVV10's value. RPBE, without dispersion, has the same sign as r²SCAN+rVV10.", "zero_point_term_to_add_eV": {"r²SCAN+rVV10": 0.0}}, {"quantity": "reverse barrier, for a part of the step", "definition": "The energy of the saddle less that of the path's end.", "eV": {"r²SCAN+rVV10": 0.1, "HSE06-D3(BJ)": 0.14, "rev-vdW-DF2": 0.04, "RPBE": -0.07}, "agreement": "The slab's 3 methods with dispersion span 0.10 eV. RPBE, without dispersion, has the opposite sign to r²SCAN+rVV10.", "zero_point_term_to_add_eV": {"r²SCAN+rVV10": -0.14}}, {"quantity": "largest rise", "definition": "Each method's own largest rise from one state to a later one, between the reactants and the products, among the states that it calculated. In r²SCAN+rVV10 it's from the adsorbed complex to the saddle.", "eV": {"r²SCAN+rVV10": 0.91, "HSE06-D3(BJ)": 1.04, "rev-vdW-DF2": 0.94, "RPBE": 1.46}, "agreement": "The slab's 3 methods with dispersion span 0.13 eV, or 14% of r²SCAN+rVV10's value.", "zero_point_term_to_add_eV": {"r²SCAN+rVV10": -0.04}}, {"quantity": "adsorption energy", "definition": "The energy of the adsorbed complex less that of the reactants apart. It's negative where the gas binds, before it reacts. Only places near the reacting sites were searched.", "eV": {"r²SCAN+rVV10": -0.36, "HSE06-D3(BJ)": -0.4, "rev-vdW-DF2": -0.29, "RPBE": 0.25}, "agreement": "The slab's 3 methods with dispersion agree on the sign, and span 0.11 eV, or 31% of r²SCAN+rVV10's value. RPBE, without dispersion, has the opposite sign to r²SCAN+rVV10.", "zero_point_term_to_add_eV": {"r²SCAN+rVV10": 0.04}}, {"quantity": "reaction energy", "definition": "The energy of the path's end less that of the reactants apart. It's negative where the step releases energy. The product is the minimum in which this path ends, and may not be the lowest.", "eV": {"r²SCAN+rVV10": 0.45, "HSE06-D3(BJ)": 0.49, "rev-vdW-DF2": 0.61, "RPBE": 1.46}, "agreement": "The slab's 3 methods with dispersion agree on the sign, and span 0.16 eV, or 36% of r²SCAN+rVV10's value. RPBE, without dispersion, has the same sign as r²SCAN+rVV10.", "zero_point_term_to_add_eV": {"r²SCAN+rVV10": 0.14}}], "states": {"about": "All of these are r²SCAN+rVV10's, unless a key names another method. An atom's number is its place in the cell, and a bonded neighbour is any atom within about 1.3 times the sum of the covalent radii, which at a saddle can be a mere contact. Energies count from the surface before the step, with any arriving gas far away. An imaginary wavenumber is from DFT's curvature along a direction that the optimiser's model gave, so its size is roughly a lower limit. Stiff vibrations are the harmonic ones above 1300 cm⁻¹, of the atoms around the reacting bonds alone. A slab's gap and edges are those of the whole thin slab at its k-points, surface states and underside included, so they aren't the material's own. Where a molecule has no bound empty level, its LUMO is a state of its box. The dipole is the whole cell's, and is positive where its positive end is on top. Bader's charges are from VASP's smooth valence density, in basins that critic2 found, and in tests lay up to 0.23 e from those of our DFT code (about 6% of Si's, and 10% of H's). ", "in_order": [{"state": "the surface before the step", "is": "a minimum", "bonded_neighbours_Å": {"O109": "Zr103 1.97, Zr112 2.04, Zr107 2.16", "Zr112": "F131 1.89, F102 2.20, F118 2.23, F121 2.33, F117 2.41, O109 2.04, O88 2.17, O86 2.19"}, "bader_charges_e": {"O109": -1.27, "Zr112": 2.78}, "gap_eV": {"r²SCAN+rVV10": 4.71, "HSE06-D3(BJ)": 5.85}, "band_edges_from_the_vacuum_eV": {"r²SCAN+rVV10": {"highest_filled": -9.62, "lowest_empty": -4.91}, "HSE06-D3(BJ)": {"highest_filled": -10.49, "lowest_empty": -4.64}}, "dipole_e_Å": 0.03}, {"state": "the arriving gas", "is": "a molecule of HBr", "lengths_Å": {"Br133–H134": 1.42}, "stiff_vibrations_per_cm": [2650], "bonded_neighbours_Å": {"Br133": "H134 1.42", "H134": "Br133 1.42"}, "bader_charges_e": {"Br133": -0.13, "H134": 0.13}, "homo_lumo_gap_eV": {"r²SCAN+rVV10": 6.77, "HSE06-D3(BJ)": 7.31}}, {"state": "the adsorbed complex", "is": "a minimum off the path, the lowest that was found with the gas whole, which may lie at another site", "energy_eV": -0.36, "lengths_Å": {"Br133–H134": 1.43, "Br133–Zr103": 3.4, "Br133–F124": 2.91}, "stiff_vibrations_per_cm": [2607], "bonded_neighbours_Å": {"Zr103": "O109 1.97, O82 2.00, O91 2.27, F124 2.05, F115 2.07, F94 2.16, F100 2.38", "F124": "Zr103 2.05, Zr106 2.24", "Br133": "H134 1.43", "H134": "Br133 1.43"}, "bader_charges_e": {"Zr103": 2.73, "F124": -0.73, "Br133": -0.12, "H134": 0.18, "sum over the atoms from the gas": 0.06}, "gap_eV": {"r²SCAN+rVV10": 3.78, "HSE06-D3(BJ)": 4.65}, "dipole_e_Å": 0.18}, {"state": "the path's start", "is": "a minimum", "energy_eV": -0.09, "lengths_Å": {"Br133–H134": 1.44, "Zr112–Br133": 3.04, "O109–H134": 2.85}, "other_bonds_since_the_reactants": "Zr98–F121, Zr104–F129 and Zr108–F131 formed, and O81–Zr108, O90–Zr108, F96–Zr108, Zr106–F124 and Zr107–F125 parted"}, {"state": "the saddle", "is": "a saddle", "energy_eV": 0.55, "lengths_Å": {"Br133–H134": 1.68, "Zr112–Br133": 2.81, "O109–H134": 1.25}, "imaginary_wavenumber_per_cm": 632, "bonded_neighbours_Å": {"O109": "H134 1.25, Zr103 2.08, Zr112 2.12, Zr107 2.20", "Zr112": "O86 2.02, O109 2.12, O88 2.20, F131 2.18, F118 2.23, F102 2.25, F117 2.28, H134 2.37, Br133 2.81", "Br133": "H134 1.68, Zr112 2.81", "H134": "O109 1.25, Br133 1.68, Zr112 2.37"}, "bader_charges_e": {"O109": -1.29, "Zr112": 2.72, "Br133": -0.41, "H134": 0.46, "sum over the atoms from the gas": 0.05}, "gap_eV": {"r²SCAN+rVV10": 3.46, "HSE06-D3(BJ)": 4.37}, "dipole_e_Å": 0.19, "other_bonds_since_the_reactants": "Zr98–F121, Zr104–F129 and Zr108–F131 formed, and O81–Zr108, O90–Zr108, Zr106–F124 and Zr112–F121 parted"}, {"state": "the path's end", "is": "a minimum", "energy_eV": 0.45, "lengths_Å": {"Br133–H134": 2.15, "Zr112–Br133": 2.64, "O109–H134": 1.01}, "stiff_vibrations_per_cm": [2934], "bonded_neighbours_Å": {"O109": "H134 1.01, Zr103 2.13, Zr112 2.17, Zr107 2.25", "Zr112": "O86 2.07, O109 2.17, O88 2.26, F131 2.18, F118 2.23, F102 2.23, F117 2.28, Br133 2.64", "Br133": "Zr112 2.64", "H134": "O109 1.01"}, "bader_charges_e": {"O109": -1.36, "Zr112": 2.69, "Br133": -0.53, "H134": 0.68, "sum over the atoms from the gas": 0.15}, "gap_eV": {"r²SCAN+rVV10": 3.06, "HSE06-D3(BJ)": 3.93}, "dipole_e_Å": 0.07, "other_bonds_since_the_reactants": "Zr98–F121, Zr104–F129 and Zr108–F131 formed, and O90–Zr108, Zr106–F124 and Zr112–F121 parted"}]}, "structures": {"about": "Positions in Å of the reacting groups and the atoms that hold them, with the vacuum along +z. The minima and saddles are r²SCAN+rVV10's. The slab is periodic in its plane, so two bonded atoms may be printed a cell apart.", "the path's start": "Zr103 10.08 -0.32 14.70; Zr107 7.68 2.09 14.62; O109 9.71 1.64 14.99; Zr112 10.73 3.38 15.02; Br133 10.07 2.81 17.93; H134 8.82 2.16 17.65", "the saddle": "Zr103 10.07 -0.33 14.69; Zr107 7.53 2.09 14.73; O109 9.62 1.62 15.26; Zr112 10.74 3.41 15.06; Br133 10.15 2.84 17.75; H134 9.71 1.83 16.49", "the path's end": "Zr103 10.07 -0.36 14.67; Zr107 7.50 2.12 14.73; O109 9.61 1.62 15.32; Zr112 10.77 3.44 15.13; Br133 10.24 3.18 17.70; H134 9.64 1.64 16.33"}, "notes_on_the_results": {"doubts": ["By the path's start, Zr104–F129 formed too. The search didn't ask for that, and the energies include it.", "Another proposed path, which might be lower, came to nothing in DFT. A self-consistent calculation didn't converge.", "By the path's start F129 and F131 have already moved by over 1 Å, with Zr104–F129 and Zr108–F131 formed, and O81–Zr108, O90–Zr108 and Zr106–F124 parted. No saddle was located for that, and one may lie higher."]}, "run_times": ["search for the step's paths with the learned potential PET-MAD and D3(BJ), 2 runs (134 atoms): 2,972 to 3,143 s each on 16 vCPUs (AMD EPYC).", "starts for a second search with the learned potential PET-MAD and D3(BJ) (134 atoms): 365 s on 8 vCPUs (AMD EPYC).", "searches for saddles and their ends with a learned potential, and not DFT (134 atoms): 124 s on one shared H100.", "single points on a second search's paths with the learned potential PET-MAD and D3(BJ) (134 atoms): 49 s on 4 vCPUs (Intel Xeon).", "r²SCAN+rVV10 relaxation in VASP, with the learned potential PET-MAD choosing the steps, 5 runs (132 to 134 atoms): 677 to 1,224 s each on 32 vCPUs (AMD EPYC).", "r²SCAN+rVV10 single point in VASP, after a rough start in RPBE, 11 runs (132 to 134 atoms): 343 to 1,186 s each on 32 vCPUs (AMD EPYC, Intel Xeon).", "r²SCAN+rVV10 relaxation of a molecule in VASP, with the learned potential PET-MAD choosing the steps (2 atoms): 61 s on 8 vCPUs (AMD EPYC).", "r²SCAN+rVV10 single point of a molecule in VASP, after a rough start in RPBE (2 atoms): 95 s on 8 vCPUs (AMD EPYC).", "r²SCAN+rVV10 search for saddles and their ends in VASP, with the learned potential PET-MAD choosing the steps, 2 runs (134 atoms): 6,272 to 20,417 s each on 32 vCPUs (AMD EPYC).", "search for the lowest product with the learned potential PET-MAD and D3(BJ) (134 atoms): 592 s on 16 vCPUs (AMD EPYC).", "rev-vdW-DF2 single point of a molecule in VASP, after a rough start in RPBE (2 atoms): 32 s on 8 vCPUs (AMD EPYC).", "RPBE single point of a molecule in VASP, after a rough start in RPBE (2 atoms): 15 s on 8 vCPUs (AMD EPYC).", "HSE06-D3(BJ) single point of a molecule in VASP, after a rough start in RPBE (2 atoms): 23 s on 8 vCPUs (AMD EPYC).", "rev-vdW-DF2 single point in VASP, after a rough start in RPBE, 7 runs (132 to 134 atoms): 395 to 1,073 s each on 16 vCPUs (AMD EPYC, Intel Xeon).", "RPBE single point in VASP, after a rough start in RPBE, 7 runs (132 to 134 atoms): 257 to 1,117 s each on 16 vCPUs (AMD EPYC, Intel Xeon).", "HSE06-D3(BJ) single point in VASP, after a rough start in RPBE, 7 runs (132 to 134 atoms): 1,549 to 6,902 s each on 32 vCPUs (AMD EPYC, Intel Xeon).", "r²SCAN+rVV10 force constants by finite differences in VASP, 7 runs (132 to 134 atoms): 4,486 to 7,969 s each on 32 vCPUs (AMD EPYC, Intel Xeon).", "r²SCAN+rVV10 force constants by finite differences in VASP (2 atoms): 238 s on 8 vCPUs (AMD EPYC)."]}